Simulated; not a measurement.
{"formula": "C5H14Cl2N2O3Pt", "space_group": "P-1", "property": "effective masses", "method": {"name": "r²SCAN+rVV10 without spin–orbit coupling or phonons, as the bare bands' conductivity masses, averaged over each edge's carriers at 300 K", "program": "The DFT code and BoltzTraP2 26.3.1"}, "notes": ["A carrier's mass is the harmonic mean over directions.", "The distance to the next band is the least at one k-point, among the states within 0.1 eV of the edge.", "A density-of-states mass gives the effective density of states at 300 K, and can lie under the conductivity mass where a band isn't parabolic.", "Spin–orbit coupling on its heavy atoms can change the masses markedly.", "Values are capped at 50 mₑ. A heavier mass is only rough, and the interpolation's noise can make it far too light.", "Coordinates of k are in the reciprocal axes of the conventional cell.", "The remaining notes are on the crystal's structure and ground state.", "In a crystal of molecules, the gap in r²SCAN+rVV10 was typically 35 to 45% narrower than by G₀W₀ in our tests.", "With spin–orbit coupling a gap in r²SCAN+rVV10 is usually too narrow, so it needn't be nearer the real one than the gap without."], "values": {"electron_mass_mₑ": 17, "electron_masses_by_direction_mₑ": {"at 8° from a": 9.4, "at 5° from c": 16, "at 2° from the normal to the ac plane": "over 50"}, "electron_density_of_states_mass_mₑ": 10, "effective_density_of_conduction_states_at_300_K_per_cm3": 8e+20, "conduction_bottom_at": "zone-boundary point k = (0.5, 0, −0.5)", "distance_to_the_next_conduction_band_eV": 0.54, "hole_mass_mₑ": 13, "hole_masses_by_direction_mₑ": {"at 3° from c": 4.7, "at 9° from a": "over 50", "at 2° from the normal to the ac plane": "over 50"}, "hole_density_of_states_mass_mₑ": 12, "effective_density_of_valence_states_at_300_K_per_cm3": 1.1e+21, "valence_top_at": "zone-boundary point k = (0.5, 0, 0)", "distance_to_the_next_valence_band_eV": 0.02}, "structure": {"cell": {"a": 7.349, "b": 8.483, "c": 9.207, "alpha": 102.97, "beta": 101.68, "gamma": 99.53}, "sites": [["N", "2i", 0.156, 0.1573, 0.204], ["N", "2i", 0.1678, 0.8424, 0.961], ["H", "2i", 0.0788, 0.3464, 0.4542], ["H", "2i", 0.1144, 0.1082, 0.2884], ["H", "2i", 0.1273, 0.5396, 0.4079], ["H", "2i", 0.1434, 0.4631, 0.7671], ["H", "2i", 0.1621, 0.5345, 0.1271], ["H", "2i", 0.1994, 0.3473, 0.0158], ["H", "2i", 0.276, 0.6212, 0.7091], ["H", "2i", 0.3104, 0.4318, 0.4409], ["H", "2i", 0.3475, 0.6065, 0.8992], ["H", "2i", 0.3682, 0.463, 0.1914], ["H", "2i", 0.3772, 0.9852, 0.1108], ["H", "2i", 0.4078, 0.1834, 0.3425], ["H", "2i", 0.3875, 0.8008, 0.4567], ["H", "2i", 0.4123, 0.166, 0.5722], ["Pt", "1a", 0, 0, 0], ["Pt", "1b", 0, 0, 0.5], ["C", "2i", 0.1086, 0.3273, 0.2219], ["C", "2i", 0.1029, 0.707, 0.8524], ["C", "2i", 0.1584, 0.4166, 0.3923], ["C", "2i", 0.2174, 0.4236, 0.1325], ["C", "2i", 0.2238, 0.5915, 0.8054], ["O", "2i", 0.3543, 0.1672, 0.227], ["O", "2i", 0.3561, 0.877, 0.034], ["O", "2i", 0.4876, 0.2258, 0.5171], ["Cl", "2i", 0.1133, 0.8248, 0.3275], ["Cl", "2i", 0.2638, 1.0185, 0.6933]], "relaxed_in": "r²SCAN+rVV10", "starting_structure": "a measured one from the Crystallography Open Database"}, "ground_state": {"method": "r²SCAN+rVV10", "program": "dft", "energy_above_hull_meV_per_atom": 286, "magnetic_order": "none"}, "notes_on_the_results": {"notes": ["Electrons, whose edge lies at the zone-boundary point k = (0.5, 0, −0.5): 9.40 mₑ at 8° from a, 15.9 at 5° from c and 250 at 2° from the normal to the ac plane, with a harmonic mean of 17.3. Their density-of-states mass, with all bands and valleys, is 10.1 mₑ. At the edge's own wavevector, the next band lies 0.67 eV higher. Among the states within 0.1 eV of the edge, that vertical distance falls to about 0.54 eV.", "Holes, whose edge lies at the zone-boundary point k = (0.5, 0, 0): 4.69 mₑ at 3° from c, 72 at 9° from a and 460 at 2° from the normal to the ac plane, with a harmonic mean of 13.1. Their density-of-states mass, with all bands and valleys, is 12.4 mₑ. At the edge's own wavevector, the next band lies 0.06 eV lower. Among the states within 0.1 eV of the edge, that vertical distance falls to about 0.02 eV."], "on_the_method": {"known_error": "We have no test on crystals of molecules or on bands as narrow as its electrons' and holes', whose masses depend strongly on the functional, and whose real carriers often hop as small polarons."}}, "run_times": {"this_property": ["r²SCAN+rVV10 single point with band energies, 4 runs (54 atoms, 18 k-points): from 46 s (bands at 295 k-points) to 2.6 min (bands at 320 k-points) on 16 vCPUs (Intel Xeon), summing to 5.6 min.", "BoltzTraP2, band interpolation and Boltzmann transport (54 atoms, 5 bands, 313 irreducible k-points): 3 s on 4 vCPUs (AMD EPYC).", "Together these used 90 vCPU-minutes."]}}